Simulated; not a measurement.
{"formula": "La2Ni3CuSn4", "space_group": "P-4m2", "property": "orbital make-up of the electronic states", "method": {"name": "r²SCAN, with Löwdin's projections of the states", "program": "our DFT code", "known_error": "In our tests on 61 crystals, our DFT code and VASP agreed within 0.05 eV on a centre and 1 point on a share nine times in ten, but another choice of orbitals often changes a share by 10 to 60% of itself, and typically moves a centre by 0.1 eV, or by 0.3 for an early metal's d and 0.7 for a metal's p."}, "notes": ["Our DFT code projects the states on free atoms' orbitals, made orthogonal by Löwdin's method, and our own script averages over energy, so counts and shares are approximate.", "A shell's centre is the mean energy of the middle 80% of its filled states, over all its element's atoms, and its marks are the means around their 10% and 90% points. Its count includes its share of the bonds, so a formally empty shell has one too.", "Energies are from the Fermi level, and states are counted down to −12 eV, or −17 for La 5d, Sn 5s and Sn 5p. A shell may have gaps between its marks, so its centre is a mean and needn't be a level. Weight in a distant band can pull a mark far out, and the centre too.", "Densities of states are of both spins, and are converged to about 5%, except beside narrow peaks and in dips. Those at the Fermi level are averaged over about 0.1 eV, so beside a steep edge they take in its tail.", "The rest of the states lies in shells that aren't named, such as most elements' outer s, or in no orbital, as between the atoms. Most metals' empty p shells aren't projected on, so their neighbours' counts and shares take in part of that weight.", "The d shell of La is wide enough to take in part of the neighbours' states, so its weight in the filled states and at the Fermi level can be too high.", "The f shell of La is empty in the free atom, so its count is mixed in from other states, and its weight in the filled states and at the Fermi level depends much on the projection.", "These states are calculated without spin–orbit coupling, which would split Sn 5p."], "values": {"filled_shells": {"La 5d": {"electrons_per_atom": 2.2, "centre_eV": -2.35, "lower_mark_eV": -7.0, "upper_mark_eV": -0.3}, "La 4f": {"electrons_per_atom": 0.2, "centre_eV": -1.58, "lower_mark_eV": -4.5, "upper_mark_eV": -0.2}, "Ni 3d": {"electrons_per_atom": 8.9, "centre_eV": -1.73, "lower_mark_eV": -2.8, "upper_mark_eV": -0.8}, "Cu 3d": {"electrons_per_atom": 9.7, "centre_eV": -3.24, "lower_mark_eV": -3.9, "upper_mark_eV": -2.3}, "Sn 5s": {"electrons_per_atom": 1.4, "centre_eV": -7.69, "lower_mark_eV": -9.6, "upper_mark_eV": -3.5}, "Sn 5p": {"electrons_per_atom": 2.9, "centre_eV": -2.84, "lower_mark_eV": -5.7, "upper_mark_eV": -0.6}}, "states_at_the_fermi_level_per_eV_per_atom": 0.5, "mean_states_per_eV_per_atom_in_ranges_from_the_fermi_level": {"−1.5 to 0 eV": 0.97, "−0.3 to 0 eV": 0.55, "0 to 0.3 eV": 0.47, "0 to 1.5 eV": 0.38}, "shares_at_the_fermi_level_percent": {"Ni 3d": 31, "Sn 5p": 27, "La 5d": 27, "La 4f": 4, "Sn 5s": 3, "Cu 3d": 2, "the rest": 7}, "states_at_the_fermi_level_per_eV_per_atom_of_its_element": {"La 5d": 0.67, "La 4f": 0.091, "Ni 3d": 0.52, "Cu 3d": 0.1, "Sn 5s": 0.036, "Sn 5p": 0.34}}, "structure": {"cell": {"a": 4.475, "c": 10.255}, "sites": [["La", "2g", 0, 0.5, 0.2416], ["Ni", "1a", 0, 0, 0], ["Ni", "2g", 0, 0.5, 0.6243], ["Cu", "1b", 0.5, 0.5, 0], ["Sn", "1c", 0.5, 0.5, 0.5], ["Sn", "1d", 0, 0, 0.5], ["Sn", "2g", 0, 0.5, 0.8716]], "relaxed_in": "r²SCAN", "starting_structure": "a calculated one from the Alexandria database"}, "ground_state": {"method": "r²SCAN", "program": "our DFT code", "energy_above_hull_meV_per_atom": 4, "magnetic_order": "none"}, "notes_on_the_results": {"notes": ["Within 1.5 eV of the Fermi level the density of states, per eV and atom and averaged over about 0.1 eV, is highest (1.94) at the lower end of that range. Within 1.5 eV of the Fermi level it is lowest (0.20) at +1.15 eV."]}, "run_times": {"this_property": ["Our DFT code, r²SCAN single point with density of states (10 atoms, 256 k-points, 1,575-point k-mesh for the density of states): 37 s on 16 vCPUs (AMD EPYC)."]}}